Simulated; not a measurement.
{"formula": "Cu2Sc2O5", "space_group": "Pna2_1", "property": "dielectric response", "method": {"name": "r²SCAN finite displacements for the vibrations and the Born charges, by forces and Berry phases, and HSE06 perturbation theory for the electronic permittivity, at 0 K, in its magnetic order", "program": "dft", "known_error": "In our tests of this method on magnetic insulators in which HSE06 gave a value, most of them with a U, the electronic permittivity was typically 5% from the measured one (12 crystals, whose mean errors reached 10%), and the static one typically 7% (15, many measured at room temperature, whose mean errors reached 21%)."}, "notes": ["Perturbation theory here doesn't take r²SCAN with spin, so the electronic permittivity is HSE06's, on the same structure.", "The indices and the reflectance, at normal incidence, hold well below the gap and above the vibrations, and the polarisability is by Clausius and Mossotti's relation. A single permittivity is a mean over directions, and the single index and the reflectance follow from the mean electronic permittivity. The principal indices are listed lowest first, and the birefringence is their spread.", "Tensors have x along a and y in the plane of a and b, and a Born tensor is that of the atom at its site's listed position, with a row for each direction of the field. An element's sites are numbered in the structure's order.", "The listed frequencies are harmonic, at Γ and transverse, with each degenerate set given once. Stability away from Γ wasn't calculated.", "The static permittivity is for a cell that keeps its shape, so it leaves out any part from a piezoelectric strain.", "The remaining notes are on the crystal's structure and ground state.", "r²SCAN can choose the wrong magnetic order, or give one to a crystal that really has none."], "caution": "Some of these results are doubtful; see the notes after them.", "values": {"static_permittivity": 14.5, "electronic_permittivity": 4.34, "ionic_permittivity": 10.2, "refractive_index": 2.08, "principal_refractive_indices": [2.028, 2.103, 2.119], "birefringence": 0.091, "reflectance_below_the_gap": 0.124, "electronic_polarisability_Å3_per_formula_unit": 12.7, "static_permittivity_tensor": [[12.6, 0, 0], [0, 16.1, 0], [0, 0, 14.9]], "electronic_permittivity_tensor": [[4.49, 0, 0], [0, 4.11, 0], [0, 0, 4.42]], "born_charges_e": [{"site": "Cu1", "mean": 1.73, "tensor": [[2.16, 0.32, 0.24], [0.2, 1.17, -0.06], [0.13, -0.12, 1.84]]}, {"site": "Cu2", "mean": 1.71, "tensor": [[2.17, 0.33, 0.25], [0.19, 1.13, -0.05], [0.14, -0.12, 1.83]]}, {"site": "Sc1", "mean": 4.05, "tensor": [[3.74, 0.02, -0.34], [-0.23, 4.27, 0.4], [-0.25, -0.07, 4.14]]}, {"site": "Sc2", "mean": 4.05, "tensor": [[3.74, -0.03, -0.35], [0.17, 4.28, -0.4], [-0.26, -0.06, 4.14]]}, {"site": "O1", "mean": -2.25, "tensor": [[-2.47, -0.2, 0.2], [-0.02, -2.24, 0.01], [0.46, -0.11, -2.03]]}, {"site": "O2", "mean": -2.51, "tensor": [[-2.44, 0.11, -0.47], [0.2, -2.2, 0.08], [-0.57, -0.2, -2.9]]}, {"site": "O3", "mean": -2.01, "tensor": [[-1.99, 0, 0.43], [-0.02, -1.98, 0], [0.19, 0, -2.06]]}, {"site": "O4", "mean": -2.52, "tensor": [[-2.44, -0.08, -0.48], [-0.05, -2.19, -0.02], [-0.57, 0.1, -2.91]]}, {"site": "O5", "mean": -2.25, "tensor": [[-2.47, -0.22, 0.2], [-0.03, -2.24, 0], [0.46, -0.05, -2.04]]}], "infrared_active_frequencies_cm-1": [86, 88, 91, 105, 107, 112, 113, 122, 137, 139, 140, 142, 149, 152, 159, 165, 172, 173, 196, 213, 214, 232, 234, 247, 257, 261, 266, 267, 297, 302, 307, 311, 316, 323, 325, 327, 330, 330, 341, 343, 345, 349, 353, 354, 357, 362, 366, 376, 391, 392, 395, 396, 404, 411, 419, 433, 436, 436, 444, 454, 458, 471, 483, 499, 526, 530, 533, 545, 550, 563, 567, 624, 625, 628, 646, 656, 663, 664], "permittivity_that_each_adds": [0.19, 0.0, 0.09, 0.01, 0.12, 0.02, 0.04, 0.0, 0.0, 0.0, 0.01, 0.01, 0.01, 0.0, 0.03, 0.04, 0.19, 0.0, 0.0, 0.0, 0.0, 0.24, 0.21, 0.0, 0.2, 0.0, 0.12, 0.79, 0.36, 0.0, 0.01, 1.81, 0.07, 0.02, 0.01, 0.08, 0.0, 0.66, 0.02, 0.33, 0.13, 0.06, 0.07, 0.13, 0.06, 0.0, 0.06, 0.0, 0.0, 0.13, 0.86, 0.0, 0.95, 0.0, 0.02, 0.0, 0.0, 1.59, 0.0, 0.02, 0.06, 0.21, 0.0, 0.0, 0.0, 0.0, 0.01, 0.02, 0.0, 0.08, 0.0, 0.0, 0.04, 0.01, 0.01, 0.0, 0.0, 0.0], "other_optical_frequencies_cm-1": [85, 96, 114, 118, 145, 155, 181, 196, 232, 256, 295, 313, 322, 329, 339, 347, 367, 397, 399, 419, 456, 499, 525, 543, 568, 657, 664], "highest_polar_longitudinal_frequency_cm-1": 698}, "structure": {"cell": {"a": 10.438, "b": 3.217, "c": 12.016}, "sites": [["Cu", "4a", 0.0095, 0.1559, 0], ["Cu", "4a", 0.2398, 0.3513, 0.1098], ["Sc", "4a", 0.0397, 0.2828, 0.7202], ["Sc", "4a", 0.2105, 0.2831, 0.3901], ["O", "4a", 0.0682, 0.2161, 0.1546], ["O", "4a", 0.0799, 0.7736, 0.3574], ["O", "4a", 0.1247, 0.2101, 0.5549], ["O", "4a", 0.1703, 0.7855, 0.7523], ["O", "4a", 0.1812, 0.2895, 0.9549]], "relaxed_in": "r²SCAN", "starting_structure": "a measured one from the Crystallography Open Database"}, "ground_state": {"method": "r²SCAN", "program": "dft", "energy_above_hull_meV_per_atom": 40, "magnetic_order": "antiferromagnetic"}, "notes_on_the_results": {"notes": ["Of the 10.2 that the ions add to the mean permittivity, 1.81 comes from the vibration at 311 cm⁻¹ (kinetic energy 46% Sc, 44% O and 10% Cu), 1.59 from that at 436 cm⁻¹ (74% O and 16% Cu) and 0.95 from that at 404 cm⁻¹ (86% O). The lowest vibration that adds 0.1 or more is at 86 cm⁻¹ (62% Cu, 19% O and 19% Sc), and adds 0.19. The polar vibrations' mean frequency, weighted by what each adds and taken over inverse squares, is 262 cm⁻¹.", "The lowest optical vibration's kinetic energy is 68% Cu, 18% Sc and 14% O, and the highest one's 88% O.", "Where the gap without exact exchange is narrow or closed, as it is here, HSE06's electronic permittivity can be far off.", "For comparison, the crystal was relaxed again and calculated wholly in PBEsol, with a U of 7 eV on Cu. Its volume there is 0.8% smaller. That gives a mean electronic permittivity of 5.54 and a static one of 16.8, with the lowest vibration at 80 cm⁻¹. That relaxation, and any run in PBEsol with phonons or Berry phases, count in this record's times, but not in its values.", "The remaining notes are on the crystal's structure and ground state.", "Without a U, the gap in r²SCAN of a compound with moments on an open d shell can be several times too narrow."]}, "run_times": {"this_property": ["r²SCAN finite-difference Γ-point phonons with their ground state (36 atoms, 56 k-points, spin-polarised): 1.7 h on 16 vCPUs (AMD EPYC).", "r²SCAN single point with Berry-phase polarisation, 55 runs (36 atoms, 144 k-points, spin-polarised): 7.1 to 15 min each on 16 vCPUs (AMD EPYC), summing to 8.3 h.", "HSE06 single point (36 atoms, 24 k-points, spin-polarised): 2.5 min on 16 vCPUs (AMD EPYC).", "HSE06 DFPT permittivity and Born charges with their ground state (36 atoms, 24 k-points, spin-polarised): 52 min on 32 vCPUs (AMD EPYC).", "PBEsol+U single point, 2 runs (36 atoms, 24 k-points, spin-polarised): 38 to 43 s each on 4 vCPUs (AMD EPYC).", "PBEsol+U single point (36 atoms, 108 k-points, spin-polarised): 39 s on 16 vCPUs (AMD EPYC).", "PBEsol+U search for the lowest filling of the orbitals (36 atoms, 6 k-points, spin-polarised, light settings): 40 s on 4 vCPUs (AMD EPYC).", "PBEsol+U relaxation (36 atoms, 24 k-points, spin-polarised, 5 steps): 31 s on 16 vCPUs (AMD EPYC).", "PBEsol+U single point with band energies, 3 runs (36 atoms, 108 k-points, spin-polarised): from 44 s (bands at 10 k-points) to 89 s (bands at 73 k-points) on 16 vCPUs (AMD EPYC), summing to 3.5 min.", "PBEsol+U DFPT Γ-point phonons, permittivity and Born charges with their ground state (36 atoms, 40 k-points, 160-point k-mesh for the field's response in a reduced basis, spin-polarised): 80 min on 32 vCPUs (AMD EPYC).", "Together these used 233 vCPU-hours."]}}